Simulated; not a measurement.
{"subject": "Diffusion of one W adatom on two layers of pseudomorphic W on Ru(0001)", "series": ["Adatoms on two layers of pseudomorphic W on Ru(0001), in which the adatom changes", "W adatoms on Ru(0001), with a pseudomorphic cap beneath them, in which the cap changes"], "substrate": "The cell has Ru₄₈W₃₂ and one adatom, in 10.79 × 10.79 Å at 60°, and is 24.0 Å high. It was cut from the hcp crystal (a = 2.697 Å in r²SCAN+rVV10, and r²SCAN+rVV10's c/a of 1.577), with close-packed rows along x, and its lowest 32 atoms are held. The added element's arrangement is a chosen model, begun on the sites that continue the metal's own stacking, and wasn't compared with others, such as mixed, clustered or misfitted ones. The clean slab was relaxed in each semilocal method, also from one random shake, after which it distorted by up to 0.44 Å in r²SCAN+rVV10 (which lowers the cell by 0.43 eV). Each method keeps its own lowest structure, and the others' began from r²SCAN+rVV10's. The lowest site's slab was also relaxed without its adatom. That found nothing lower in r²SCAN+rVV10, PBEsol and RPBE, though in PBEsol the whole top layer has moved with the adatom on it, which may depend on the cell's size. No other reconstruction was tried, whatever the real face does.", "method": {"r²SCAN+rVV10": "Plane-wave PAW in the DFT code, with a cutoff of 450 eV (the middle of a smooth one), 3 × 3 k-points centred on Γ, Gaussian smearing of 0.15 eV extrapolated to zero, and a dipole correction. Sites and saddles were run without spin, unless a test of each found a lower magnetic state. Each site and saddle is converged to 0.03 eV/Å on DFT's own forces, and each saddle's DFT curvature along its path is negative or nearly zero, unless a doubt says otherwise. Forces had an SCF tolerance of 1e-6 eV an atom, which is looser than the default. Each energy had the default, and the program's search for lower electronic states.", "PBEsol": "Converged in the same way at its own lattice constant (-0.2%), with a cutoff of 420 eV. r²SCAN+rVV10's points didn't give its barriers, so it had a search of its own, from those paths.", "RPBE": "Converged in the same way at its own lattice constant (+1.4%), with a cutoff of 420 eV. r²SCAN+rVV10's points didn't give its barriers, so it had a search of its own, from those paths.", "search": "The learned potential PET-MAD-S v1.6.0 and then PET-OMAD-S v1.0.0, corrected to this case's 256 r²SCAN+rVV10 points, proposed the structures. From 10 unlike places it found 11 sites and traced 57 paths between sites, and 2 exchanges with one surface atom, of which DFT followed the lowest if it came within about 0.6 eV of the hops. Every energy here is DFT's, but which sites a saddle joins, and the stability of each point in other directions, rest on that corrected potential. An exchange that DFT didn't follow can still end far below the adatom's lowest site.", "left_out": "The energies have no zero-point or thermal part, and no spin–orbit coupling. The cell is neutral, and the surface has no defects but those named."}, "known_errors": ["No measurement on a strained, capped, alloyed or partly covered metal was compared. Against 87 measured barriers on flat faces, mostly of metals, r²SCAN+rVV10's median error is 26% (0.08 eV), more often too high than too low, which misses our mark of 20%. Between cases that share an adatom or a substrate and differ by over 0.1 eV, it has the right order in 169 of 186 pairs, with a mean error of 47% of the mean difference. The measurements have errors too, and those of different laboratories sometimes differ severalfold. On the 67 that all three have, the median errors are 25% in r²SCAN+rVV10, 26% in PBEsol and 19% in RPBE.", "Against 26 measured adsorption energies of metal atoms, nearly all on metals, r²SCAN+rVV10's median error is 26% (0.53 eV; always guessing the measured median gives 15%), and it binds too strongly in 21. That misses our mark of 10%.", "A harder search from other starts, begun on another potential, was made for 24 random cases of this sort. It changed none of 31 barriers by over 0.03 eV, and 2 more had a value in only one of the searches. Rearranged structures are only met by chance, and it met one over 0.1 eV below the usual search's lowest in 1 of those cases. In one its lowest site was 1.6 eV (20%) higher.", "In 15 random cases on flat metals, two more layers with a finer k-mesh and more vacuum changed barriers by a mean of 0.01 eV (2% of their mean size) and at most 0.03 eV, and adsorption energies by a mean of 0.04 eV (1% or less of their mean size) and at most 0.14 eV. In 1 case the larger cell gave no barrier. In one more the two cells' lowest sites were unlike structures, 2.8 eV apart.", "In 11 random cases on flat metals, a wider cell changed barriers by a mean of 0.01 eV (3% of their mean size) and at most 0.07 eV, and adsorption energies by a mean of 0.04 eV (1% of their mean size) and at most 0.11 eV. In one more the two cells' lowest sites were unlike structures, 1.1 eV apart."], "meanings": "An adsorption energy is from the clean slab and the free atom, and is negative where the atom binds. A barrier for hopping is the highest saddle on the lowest route that was found from the adatom's lowest site to a copy of it, less that site's energy. A structure counts as rearranged, and not as a site, if an atom of the slab has left its place, or if the adatom lies over 2 Å below where it would touch the slab from above (by covalent radii).", "doubts": ["Some of these results are doubtful; see the notes after them."], "energies_eV": {"barrier for hopping, in the easiest direction": {"PBEsol": 0.18}, "adsorption energy": {"r²SCAN+rVV10": -6.631, "PBEsol": -7.307}}, "not_found": ["The barrier for hopping in the easiest direction isn't given in r²SCAN+rVV10, as r²SCAN+rVV10's lowest route slides a whole endless row of the surface, which only so small a cell allows. That route's top lies 0.31 eV above the site.", "The barrier for hopping in the easiest direction isn't given in RPBE, as a structure that it uses has a whole endless row of the surface slid along, which only so small a cell allows.", "The adsorption energy isn't given in RPBE, as a structure that it uses has a whole endless row of the surface slid along, which only so small a cell allows."], "agreement_between_methods": ["The adsorption energy spans 0.676 eV among these 2 methods, or 10% of their mean size.", "They agree on the sign of each energy that more than one of them gives."], "rates_per_second": {"about": "At 25, 100, 250 and 400 °C, for crossing one copy of that saddle from the site that its barrier counts from, by transition-state theory with no tunnelling or recrossing. The prefactors haven't been checked against measurements, and an error of 0.1 eV in a barrier changes a rate 49-fold at 25 °C and 5.6-fold at 400 °C.", "hopping, in the easiest direction": {"prefactor": "6.2e12, 7.8e12, 1.1e13, 1.4e13 (assumed to be kT/h, so these rates may be tenfold off or more)", "PBEsol": "5.6e9, 2.9e10, 2.0e11, 6.3e11"}}, "sites_and_saddles_in_r²SCAN+rVV10": {"lowest site": {"place": "0.4 Å from a bridge", "nearest_neighbours_A": "2 W at 2.43, 1 W at 2.73, 1 W at 2.77", "height_over_the_clean_slab's_outermost_atom_A": 1.85, "most_displaced_atom_of_the_slab": "W, by 0.52 Å", "adatom's_Bader_charge_e": -0.1, "adatom's_Hirshfeld_moment_muB": 0.0, "change_in_the_work_function_eV": -0.88, "atoms_around_the_adatom_A": "W 0.00 0.00 0.00; W 1.59 0.04 -1.84; W -1.46 -0.22 -1.93; W -0.01 2.07 -1.77; W 0.11 -2.22 -1.64; W -2.84 2.01 -1.93; W 2.70 -2.45 -1.82; W 2.86 2.42 -1.82"}, "saddle of the hop, whose barrier isn't given": {"energy_over_the_lowest_site_eV": 0.306, "nearest_neighbours_A": "1 W at 2.41, 1 W at 2.46, 1 W at 2.56", "height_over_the_clean_slab's_outermost_atom_A": 1.79, "most_displaced_atom_of_the_slab": "W, by 0.98 Å, with its neighbours 1 W at 2.41, 1 W at 2.64, 1 W at 2.65, 2 W at 2.67, 1 W at 2.68, 1 W at 2.79, 1 W at 2.83 Å", "adatom's_Bader_charge_e": -0.11, "adatom's_Hirshfeld_moment_muB": 0.0, "change_in_the_work_function_eV": -0.79, "adatom's_rough_share_of_the_motion_along_the_path": 0.35, "atoms_around_the_adatom_A": "W 0.00 0.00 0.00; W -0.38 1.36 -1.96; W 1.22 -1.20 -1.76; W -1.49 -1.23 -1.69; W 2.26 1.20 -1.71; W -3.02 1.05 -1.72; W -0.22 -3.56 -1.81"}, "other site 1": {"energy_over_the_lowest_site_eV": 0.0, "nearest_neighbours_A": "2 W at 2.43, 1 W at 2.73, 1 W at 2.77", "height_over_the_clean_slab's_outermost_atom_A": 1.85, "most_displaced_atom_of_the_slab": "W, by 1.02 Å, with its neighbours 1 W at 2.54, 1 W at 2.62, 1 W at 2.66, 2 W at 2.73, 1 W at 2.75, 1 W at 2.83, 1 W at 2.84 Å", "adatom's_Bader_charge_e": -0.1, "adatom's_Hirshfeld_moment_muB": 0.0, "change_in_the_work_function_eV": -0.88, "atoms_around_the_adatom_A": "W 0.00 0.00 0.00; W 0.83 1.36 -1.84; W -0.92 -1.15 -1.93; W 1.79 -1.05 -1.77; W -1.87 1.21 -1.64; W 0.32 -3.46 -1.93; W -0.77 3.57 -1.82; W 3.52 1.27 -1.82"}, "other site 2": {"energy_over_the_lowest_site_eV": 0.0, "nearest_neighbours_A": "2 W at 2.43, 1 W at 2.73, 1 W at 2.77", "height_over_the_clean_slab's_outermost_atom_A": 1.85, "most_displaced_atom_of_the_slab": "W, by 0.85 Å", "adatom's_Bader_charge_e": -0.1, "adatom's_Hirshfeld_moment_muB": 0.0, "change_in_the_work_function_eV": -0.88, "atoms_around_the_adatom_A": "W 0.00 0.00 0.00; W -0.82 1.36 -1.84; W 0.92 -1.15 -1.93; W -1.79 -1.05 -1.77; W 1.87 1.21 -1.64; W -0.32 -3.46 -1.93; W 0.77 3.57 -1.82; W -3.52 1.27 -1.82"}, "other site 3": {"energy_over_the_lowest_site_eV": 0.0, "nearest_neighbours_A": "2 W at 2.43, 1 W at 2.72, 1 W at 2.77", "height_over_the_clean_slab's_outermost_atom_A": 1.85, "most_displaced_atom_of_the_slab": "W, by 0.82 Å", "adatom's_Bader_charge_e": -0.1, "adatom's_Hirshfeld_moment_muB": 0.0, "change_in_the_work_function_eV": -0.88, "atoms_around_the_adatom_A": "W 0.00 0.00 0.00; W -0.53 1.38 -1.93; W 0.77 -1.39 -1.84; W -1.80 -1.03 -1.77; W 1.99 1.02 -1.64; W -3.15 1.46 -1.93; W 3.48 -1.11 -1.82; W -0.66 -3.68 -1.82"}}, "in_the_other_searches": {"PBEsol": {"lowest site": {"nearest_neighbours_A": "2 W at 2.42, 1 W at 2.72, 1 W at 2.78", "size_of_the_adatom's_moment_muB": 0.0}, "saddle of the easiest hop": {"nearest_neighbours_A": "1 W at 2.41, 1 W at 2.45, 1 W at 2.60", "size_of_the_adatom's_moment_muB": 0.0}}, "RPBE": {"lowest site": {"nearest_neighbours_A": "2 W at 2.45, 1 W at 2.77, 1 W at 2.79", "size_of_the_adatom's_moment_muB": 0.0}, "saddle of the easiest hop": {"nearest_neighbours_A": "1 W at 2.45, 1 W at 2.47, 1 W at 2.62", "size_of_the_adatom's_moment_muB": 0.0}}}, "clean_surface": {"work_function_eV": {"r²SCAN+rVV10": 5.56, "PBEsol": 5.44, "RPBE": 5.19}, "top_layer's_d_band_centre_from_the_Fermi_level_eV": {"r²SCAN+rVV10": {"W": 0.14}}}, "free_atom": {"moment_muB": {"r²SCAN+rVV10": 6.0, "PBEsol": 6.0, "RPBE": 6.0}, "note": "Each is that method's lowest state, while the real atom has 4 unpaired electrons (by ASE's table)."}, "notes_on_the_results": {"doubts": ["The search in r²SCAN+rVV10, PBEsol and RPBE ended with a site or path that DFT hadn't converged and that might change a barrier.", "At the lowest site an atom far from the adatom has moved by 0.4 Å, so its energy probably depends on the cell's size.", "At the saddle of the hop an atom far from the adatom has moved by 0.7 Å, so its energy probably depends on the cell's size.", "At the other site 2 an atom far from the adatom has moved by 0.8 Å, so its energy probably depends on the cell's size.", "At the other site 3 an atom far from the adatom has moved by 0.8 Å, so its energy probably depends on the cell's size."]}, "run_times": ["r²SCAN+rVV10 relaxation of a bulk metal in the DFT code (2 atoms): 12 s on 8 vCPUs (AMD EPYC).", "r²SCAN+rVV10 relaxation of a clean slab (80 atoms): 661 s on 16 vCPUs (AMD EPYC).", "search for sites and paths on the learned potential PET-MAD-S v1.6.0 (81 atoms): 2,317 s on 8 vCPUs (Intel Xeon).", "r²SCAN+rVV10 single points that steer the search in the DFT code, 33 runs (81 atoms): 128 to 745 s each on 16 vCPUs (AMD EPYC, AMD EPYC 9755, Intel Xeon, Intel Xeon 6975P-C).", "search for sites and paths on the learned potential PET-OMAD-S v1.0.0, corrected to the DFT points so far, 52 runs (81 atoms): 918 to 5,022 s each on 16 vCPUs (AMD EPYC, Intel Xeon).", "r²SCAN+rVV10 points that settle a minimum, and its search for lower states, in the DFT code, 13 runs (81 atoms): 896 to 2,885 s each on 16 vCPUs (AMD EPYC, Intel Xeon, Intel Xeon Platinum 8488C).", "r²SCAN+rVV10 points that settle a saddle, and its search for lower states, in the DFT code, 20 runs (81 atoms): 818 to 3,211 s each on 16 vCPUs (AMD EPYC, Intel Xeon, Intel Xeon 6975P-C, Intel Xeon Platinum 8488C).", "r²SCAN+rVV10 single point of a clean slab, with the search for lower states, in the DFT code (80 atoms): 1,057 s on 16 vCPUs (AMD EPYC).", "r²SCAN+rVV10 states of a free atom in the DFT code (1 atoms): 31 s on 8 vCPUs (AMD EPYC).", "PBEsol relaxation of a bulk metal in the DFT code (2 atoms): 8 s on 8 vCPUs (AMD EPYC).", "PBEsol relaxation of a clean slab, 2 runs (80 atoms): 48 to 378 s each on 16 vCPUs (AMD EPYC).", "PBEsol single point of a clean slab, with the search for lower states, in the DFT code (80 atoms): 827 s on 16 vCPUs (Intel Xeon).", "PBEsol states of a free atom in the DFT code (1 atoms): 13 s on 8 vCPUs (AMD EPYC).", "PBEsol points that settle a minimum, and its search for lower states, in the DFT code, 6 runs (81 atoms): 497 to 715 s each on 16 vCPUs (AMD EPYC 9755, Intel Xeon 6975P-C).", "PBEsol points that settle a saddle, and its search for lower states, in the DFT code, 17 runs (81 atoms): 398 to 948 s each on 16 vCPUs (AMD EPYC 9755, Intel Xeon 6975P-C, Intel Xeon Platinum 8488C).", "PBEsol single points that steer the search in the DFT code, 18 runs (81 atoms): 60 to 520 s each on 16 vCPUs (AMD EPYC 9755, Intel Xeon 6975P-C, Intel Xeon Platinum 8259CL, Intel Xeon Platinum 8488C).", "PBEsol single points that steer the search in the DFT code, 9 runs (81 atoms): 9 to 17 s each on one H100.", "PBEsol points that settle a minimum, and its search for lower states, in the DFT code, 7 runs (81 atoms): 31 to 94 s each on one H100.", "PBEsol points that settle a saddle, and its search for lower states, in the DFT code, 14 runs (81 atoms): 39 to 139 s each on one H100.", "RPBE relaxation of a bulk metal in the DFT code (2 atoms): 8 s on 8 vCPUs (AMD EPYC).", "RPBE relaxation of a clean slab, 2 runs (80 atoms): 49 to 370 s each on 16 vCPUs (AMD EPYC).", "RPBE single point of a clean slab, with the search for lower states, in the DFT code (80 atoms): 451 s on 16 vCPUs (Intel Xeon 6975P-C).", "RPBE states of a free atom in the DFT code (1 atoms): 13 s on 8 vCPUs (AMD EPYC).", "RPBE points that settle a minimum, and its search for lower states, in the DFT code, 6 runs (81 atoms): 590 to 865 s each on 16 vCPUs (AMD EPYC 9755, Intel Xeon 6975P-C, Intel Xeon Platinum 8488C).", "RPBE points that settle a saddle, and its search for lower states, in the DFT code, 16 runs (81 atoms): 227 to 1,755 s each on 16 vCPUs (AMD EPYC 9755, Intel Xeon 6975P-C, Intel Xeon Platinum 8488C).", "RPBE single points that steer the search in the DFT code, 18 runs (81 atoms): 70 to 509 s each on 16 vCPUs (AMD EPYC 9755, Intel Xeon 6975P-C, Intel Xeon Platinum 8375C, Intel Xeon Platinum 8488C).", "RPBE single points that steer the search in the DFT code, 11 runs (81 atoms): 9 to 24 s each on one H100.", "RPBE points that settle a minimum, and its search for lower states, in the DFT code, 7 runs (81 atoms): 36 to 69 s each on one H100.", "RPBE points that settle a saddle, and its search for lower states, in the DFT code, 37 runs (81 atoms): 41 to 96 s each on one H100.", "r²SCAN+rVV10 relaxation of a clean slab (80 atoms): 22 s on one H100.", "r²SCAN+rVV10 single point of a clean slab, with the search for lower states, in the DFT code (80 atoms): 38 s on one H100.", "PBEsol relaxation of a clean slab (80 atoms): 13 s on one H100.", "PBEsol single point of a clean slab, with the search for lower states, in the DFT code (80 atoms): 24 s on one H100.", "RPBE relaxation of a clean slab (80 atoms): 19 s on one H100.", "RPBE single point of a clean slab, with the search for lower states, in the DFT code (80 atoms): 26 s on one H100."]}